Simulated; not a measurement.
{"material": "amorphous SiO₂/largely crystalline HfO₂ with an oxide layer of 75% Ba and 25% Tb", "family": "dipole layers between amorphous silica and largely crystalline hafnia", "design": {"dopant": "Tb", "codopant": "Ba", "share": 75}, "added_cations_1e14_per_cm2": {"Ba": 5.44, "Tb": 1.81}, "method": "Learned potentials made this structure. NEP89 quenched the two films, and PET-MAD relaxed them, and then, with every mass set to 25 u, melted the middle of the stack at 5000 K, held it at 3200 K for 4.5 ps, cooled it to 1400 K in 9 ps and then to 100 K, and relaxed it. r²SCAN in our DFT code at 500 eV (PAW, Γ point, dipole correction) then relaxed it for up to 12 steps, towards 0.12 eV/Å. Atoms tagged 0 stayed where the potentials put them, and those tagged 2 moved as one body. The undoped stacks' and crystalline oxides' values were calculated beforehand in our DFT code, with the same PAW files. A threshold shift is the vacuum step of a blank, which is the same stack with a layer of HfO₂, less this stack's. The learned potential is poor for open 4f shells, so it melted Y in place of Tb, and only the DFT relaxation tells the two apart. There Tb is trivalent, with its 4f electrons held in the core, so their levels are left out of the gap.", "check_against_measurements": "This method missed its check: for six elements, differences between mean shifts were 0.32 V off, where 0.25 was allowed and predicting no change gives 0.44. That supports a large change's direction, and not its size. The other quantities are unchecked. No measured shift was compared for Ba. No measured shift was compared for Tb.", "limits": "There is no silicon channel, gate metal or fixed charge, and the layer was put at the interface by hand. The potentials have no explicit long-range electrostatics. PET-MAD's energies favour large dipoles more than r²SCAN's do, so it probably exaggerates differences between layers. The slab's free faces can set its gap. The melt's height is fixed by an assumed volume for each oxide, which the added thickness mostly repeats.", "note": "This is one small glass. Its step scatters from glass to glass by 0.6 to 1.2 V, depending on the layer, so only the mean of many is a prediction. A state's shares are as our DFT code divides it among the atoms, and another division would give other shares.", "caution": "Some of these results are doubtful; see the notes after them.", "zero_of_the_shifts": "The blank only adds HfO₂ to HfO₂, which should shift nothing, yet its vacuum step lies 0.26 ± 0.05 V from that of the stack with no layer, for an unknown cause. So the zero of these shifts is unsure by about that much, and those from the blank were mostly more negative than the measured ones.", "threshold_shift_of_all_cells_V": {"mean": -1.059, "standard_error": 0.084, "cells": 127, "mean_from_the_stack_with_no_layer": -0.798}, "r2SCAN": {"vacuum_step_hafnia_less_silica_eV": -2.133, "slab_gap_eV": 3.438, "highest_filled_state_shares": {"O": 0.93, "Si": 0.05, "Hf": 0.0, "Tb": 0.0, "Ba": 0.02}, "lowest_empty_state_shares": {"O": 0.4, "Si": 0.0, "Hf": 0.6, "Tb": 0.0, "Ba": 0.0}, "threshold_shift_V": 0.456, "largest_force_left_eV_per_angstrom": 0.115, "dopants": {"Ba": {"effective_coordination_number": 5.53, "oxygen_bond_angstrom": 2.717, "share_of_its_oxygens_on_Si": 0.63, "share_of_its_oxygens_on_Hf": 0.44}, "Tb": {"effective_coordination_number": 5.08, "oxygen_bond_angstrom": 2.263, "share_of_its_oxygens_on_Si": 0.1, "share_of_its_oxygens_on_Hf": 0.8}}, "Si_O_Si_bridges": 42, "oxygens_on_one_Si": 12, "O_O_bonds": 0}, "structure_from_the_learned_potentials": {"cell_angstrom": [10.5, 10.5, 30.0], "elements": "O O O O Si O O Si Si Si O O Si O O O O Si Si O O O O O Si Si O Si O O O O O Si Si Si O Si Si Si Si O O O O O O Si O O O O O O O O O O Si Si Si O O Si O O Si O O O Si O O O Hf O O Hf O O O Hf O O Hf O Hf Hf O O O O Hf Hf Hf O O O Hf Hf O O O O O O O Hf Hf Hf Hf O O Hf Hf O O O O Hf O O Hf Hf O Hf O Hf O O O Hf O O O O O O Hf O O O O O O Tb Ba Ba O Tb O O O O Ba O O O Ba Ba Ba", "tags": "01001011111001110110111010011010100000000111001001101010000100000110111021211212122221222112111221122222221111111222111112112112121212122222121111111111111111111", "positions_angstrom": [[6.782, 2.084, 7.671], [9.268, 8.477, 10.913], [2.41, 1.189, 8.468], [6.141, 0.869, 5.431], [1.737, 5.874, 12.26], [6.708, 7.78, 6.699], [2.589, 7.25, 12.76], [9.642, 2.546, 11.22], [0.0, 5.155, 9.955], [3.976, 6.973, 13.663], [2.83, 2.296, 12.467], [4.824, 8.987, 5.552], [7.979, 6.825, 7.118], [3.79, 0.494, 10.679], [4.705, 6.234, 9.917], [1.224, 5.962, 10.704], [10.348, 5.186, 8.353], [2.463, 0.339, 9.846], [8.536, 7.366, 10.084], [9.706, 1.882, 8.073], [8.299, 3.164, 11.762], [5.154, 6.723, 12.475], [9.137, 5.864, 10.477], [5.014, 4.557, 7.868], [5.224, 10.365, 11.032], [10.426, 5.354, 6.737], [1.465, 5.712, 6.286], [1.495, 1.362, 12.396], [2.198, 9.295, 9.456], [2.702, 5.34, 8.563], [0.065, 3.6, 10.391], [10.083, 3.88, 6.181], [0.069, 2.17, 12.58], [9.359, 0.531, 8.908], [7.016, 2.098, 6.058], [4.957, 0.007, 6.159], [5.346, 5.989, 5.609], [6.513, 0.741, 8.528], [1.21, 9.049, 8.191], [5.143, 7.518, 6.219], [9.977, 2.309, 6.527], [7.027, 7.061, 10.701], [5.579, 0.04, 12.555], [0.471, 5.718, 13.219], [9.336, 6.486, 6.242], [7.905, 10.429, 8.546], [1.326, 0.799, 10.879], [2.366, 6.455, 7.436], [0.948, 1.643, 6.192], [4.604, 8.269, 14.444], [6.164, 0.818, 10.093], [7.331, 5.355, 7.307], [3.663, 5.884, 14.821], [8.602, 1.874, 5.718], [4.018, 3.72, 10.312], [1.222, 7.476, 7.982], [6.362, 3.542, 5.658], [3.753, 7.246, 7.082], [2.174, 0.802, 6.872], [5.444, 7.24, 10.925], [5.979, 4.816, 6.588], [10.334, 9.829, 8.467], [5.356, 10.391, 7.757], [4.13, 4.898, 9.184], [1.809, 9.721, 6.844], [5.108, 8.782, 10.629], [3.857, 3.519, 11.976], [3.577, 0.885, 6.052], [9.331, 1.137, 10.424], [2.903, 4.775, 12.4], [9.371, 7.445, 15.902], [8.545, 7.534, 8.437], [7.614, 5.667, 22.742], [9.644, 4.085, 20.295], [2.362, 6.786, 23.039], [7.7, 0.942, 18.862], [0.36, 6.698, 18.872], [9.364, 1.534, 23.04], [9.3, 1.182, 20.971], [7.612, 8.193, 22.55], [9.368, 5.829, 16.16], [4.112, 4.202, 24.139], [4.104, 2.946, 22.556], [5.863, 8.159, 24.502], [2.362, 1.537, 23.04], [9.642, 9.33, 20.02], [5.865, 6.785, 23.034], [4.112, 9.452, 24.137], [2.365, 5.352, 24.569], [2.039, 4.206, 19.815], [9.262, 3.32, 17.449], [0.61, 8.192, 22.553], [7.736, 10.32, 20.528], [6.391, 8.327, 15.517], [3.9, 5.062, 20.398], [5.866, 5.351, 24.563], [0.611, 2.943, 22.558], [7.25, 8.564, 19.705], [5.911, 2.119, 18.793], [5.864, 1.535, 23.039], [9.364, 2.907, 24.511], [2.36, 8.159, 24.508], [5.863, 0.099, 24.566], [2.364, 0.101, 24.567], [4.112, 0.42, 22.747], [7.612, 2.943, 22.555], [7.275, 3.303, 19.752], [9.052, 7.639, 19.07], [7.741, 5.018, 20.611], [0.652, 5.513, 20.427], [3.948, 10.296, 20.375], [5.825, 5.939, 20.844], [4.246, 0.838, 18.672], [0.613, 9.448, 24.138], [7.614, 9.447, 24.136], [9.364, 0.098, 24.567], [4.541, 8.516, 19.863], [2.412, 6.417, 20.968], [5.874, 0.727, 20.824], [9.197, 2.453, 19.158], [9.255, 6.511, 20.945], [7.614, 0.418, 22.749], [5.78, 7.328, 18.964], [7.838, 4.473, 16.462], [9.362, 8.156, 24.505], [0.684, 0.119, 20.455], [2.843, 3.334, 16.758], [7.615, 4.201, 24.135], [7.621, 6.049, 18.883], [9.362, 5.35, 24.565], [6.398, 10.201, 15.375], [0.614, 4.2, 24.142], [2.101, 9.543, 19.629], [5.862, 2.91, 24.507], [0.5, 1.446, 18.958], [0.614, 0.416, 22.748], [0.615, 5.665, 22.749], [2.362, 2.91, 24.512], [9.365, 6.784, 23.036], [4.104, 8.195, 22.553], [8.227, 3.671, 14.793], [4.112, 5.669, 22.748], [6.422, 5.803, 15.909], [5.412, 8.101, 17.23], [1.628, 0.242, 13.517], [4.507, 4.781, 16.5], [4.044, 0.463, 14.47], [0.119, 8.646, 13.037], [4.232, 5.893, 18.582], [2.549, 2.435, 18.673], [8.602, 8.136, 17.2], [6.119, 3.227, 17.137], [2.423, 1.196, 20.948], [4.507, 3.314, 19.615], [0.617, 4.058, 15.137], [5.203, 3.346, 12.802], [8.296, 7.808, 14.684], [0.363, 7.997, 15.725], [2.33, 7.934, 17.642], [7.306, 1.622, 13.514], [7.653, 5.332, 12.864]]}, "structure_after_r2SCAN": {"cell_angstrom": [10.5, 10.5, 30.0], "elements": "O O O O Si O O Si Si Si O O Si O O O O Si Si O O O O O Si Si O Si O O O O O Si Si Si O Si Si Si Si O O O O O O Si O O O O O O O O O O Si Si Si O O Si O O Si O O O Si O O O Hf O O Hf O O O Hf O O Hf O Hf Hf O O O O Hf Hf Hf O O O Hf Hf O O O O O O O Hf Hf Hf Hf O O Hf Hf O O O O Hf O O Hf Hf O Hf O Hf O O O Hf O O O O O O Hf O O O O O O Tb Ba Ba O Tb O O O O Ba O O O Ba Ba Ba", "tags": "01001011111001110110111010011010100000000111001001101010000100000110111021211212122221222112111221122222221111111222111112112112121212122222121111111111111111111", "positions_angstrom": [[6.782, 2.084, 7.671], [9.172, 8.593, 10.817], [2.41, 1.189, 8.468], [6.141, 0.869, 5.431], [1.664, 6.129, 12.101], [6.708, 7.78, 6.699], [2.484, 7.56, 12.436], [9.516, 2.566, 11.169], [-0.104, 5.209, 9.945], [3.793, 7.392, 13.45], [2.591, 2.562, 12.372], [4.824, 8.987, 5.552], [7.979, 6.825, 7.118], [3.745, 0.58, 10.784], [4.674, 6.287, 9.876], [1.13, 6.075, 10.567], [10.348, 5.186, 8.353], [2.461, 0.363, 9.872], [8.464, 7.419, 10.07], [9.706, 1.882, 8.073], [8.116, 3.053, 11.672], [5.01, 6.958, 12.386], [9.035, 5.91, 10.474], [5.014, 4.557, 7.868], [5.236, 10.5, 11.042], [10.426, 5.354, 6.737], [1.465, 5.712, 6.286], [1.406, 1.463, 12.385], [2.196, 9.32, 9.467], [2.702, 5.34, 8.563], [-0.042, 3.668, 10.441], [10.083, 3.88, 6.181], [-0.077, 2.177, 12.551], [9.359, 0.531, 8.908], [7.016, 2.098, 6.058], [4.957, 0.007, 6.159], [5.346, 5.989, 5.609], [6.513, 0.741, 8.528], [1.21, 9.049, 8.191], [5.143, 7.518, 6.219], [9.977, 2.309, 6.527], [6.945, 7.15, 10.645], [5.718, 0.202, 12.526], [0.431, 6.033, 13.091], [9.336, 6.486, 6.242], [7.905, 10.429, 8.546], [1.294, 0.786, 10.91], [2.366, 6.455, 7.436], [0.948, 1.643, 6.192], [4.393, 8.727, 14.14], [6.116, 0.942, 10.053], [7.331, 5.355, 7.307], [3.338, 6.424, 14.667], [8.602, 1.874, 5.718], [4.026, 3.766, 10.342], [1.222, 7.476, 7.982], [6.362, 3.542, 5.658], [3.753, 7.246, 7.082], [2.174, 0.802, 6.872], [5.368, 7.387, 10.827], [5.979, 4.816, 6.588], [10.334, 9.829, 8.467], [5.356, 10.391, 7.757], [4.13, 4.898, 9.184], [1.809, 9.721, 6.844], [5.093, 8.94, 10.545], [3.692, 3.712, 11.968], [3.577, 0.885, 6.052], [9.328, 1.126, 10.417], [2.828, 5.041, 12.29], [9.064, 7.679, 15.426], [8.545, 7.534, 8.437], [7.341, 5.943, 22.221], [9.372, 4.337, 19.864], [2.089, 7.062, 22.518], [7.466, 1.192, 18.359], [0.092, 6.94, 18.334], [9.091, 1.811, 22.519], [9.042, 1.418, 20.473], [7.339, 8.47, 22.029], [9.074, 6.063, 15.624], [3.839, 4.479, 23.618], [3.831, 3.222, 22.034], [5.59, 8.435, 23.98], [2.089, 1.814, 22.519], [9.376, 9.584, 19.47], [5.591, 7.061, 22.512], [3.839, 9.728, 23.615], [2.092, 5.628, 24.047], [1.76, 4.457, 19.277], [9.132, 3.642, 17.054], [0.336, 8.469, 22.031], [7.48, 10.56, 20.005], [6.22, 8.626, 15.153], [3.614, 5.258, 19.916], [5.593, 5.627, 24.041], [0.338, 3.22, 22.036], [6.996, 8.799, 19.21], [5.657, 2.333, 18.317], [5.591, 1.812, 22.517], [9.09, 3.184, 23.989], [2.087, 8.436, 23.987], [5.59, 0.376, 24.044], [2.091, 0.378, 24.045], [3.839, 0.697, 22.225], [7.339, 3.219, 22.033], [7.015, 3.549, 19.256], [8.79, 7.874, 18.551], [7.486, 5.252, 20.118], [0.389, 5.778, 19.894], [3.67, 10.547, 19.844], [5.551, 6.18, 20.364], [3.988, 1.066, 18.132], [0.34, 9.724, 23.616], [7.34, 9.724, 23.614], [9.091, 0.374, 24.046], [4.292, 8.785, 19.368], [2.137, 6.655, 20.463], [5.612, 0.992, 20.301], [8.95, 2.712, 18.704], [8.99, 6.788, 20.423], [7.34, 0.694, 22.227], [5.516, 7.533, 18.544], [7.614, 4.648, 16.036], [9.089, 8.433, 23.984], [0.425, 0.351, 19.93], [2.673, 3.497, 16.211], [7.342, 4.478, 23.614], [7.358, 6.257, 18.387], [9.089, 5.627, 24.043], [6.301, 10.486, 15.331], [0.34, 4.476, 23.62], [1.852, 9.812, 19.08], [5.589, 3.187, 23.985], [0.231, 1.683, 18.46], [0.34, 0.693, 22.226], [0.342, 5.942, 22.227], [2.089, 3.186, 23.991], [9.092, 7.06, 22.514], [3.831, 8.472, 22.031], [8.09, 3.649, 14.507], [3.839, 5.945, 22.226], [6.224, 5.88, 15.276], [5.159, 8.12, 16.755], [1.643, 0.455, 13.582], [4.298, 5.042, 16.052], [4.114, 1.105, 14.338], [0.113, 8.854, 12.771], [3.974, 6.093, 18.137], [2.286, 2.655, 18.142], [8.18, 8.306, 16.697], [5.904, 3.435, 16.69], [2.151, 1.447, 20.437], [4.231, 3.524, 19.122], [0.356, 4.191, 14.771], [4.933, 3.537, 12.938], [8.071, 8.172, 14.201], [0.04, 8.302, 15.398], [2.142, 8.163, 16.966], [7.76, 1.273, 13.568], [7.14, 5.149, 12.605]]}, "notes_on_the_results": {"known_limit": "Where our DFT code holds a lanthanide's 4f shell in the core, it uses pslibrary's PAW files with an added f projector. That projector was set by agreement with VASP, so a repeat in VASP isn't wholly independent. "}, "run_times": ["melt and quench of 2 cells with the learned potential PET-MAD, 64 runs (161 atoms): 2,252 to 5,806 s each on 4 vCPUs (AMD EPYC, Intel Xeon).", "r²SCAN relaxation in our DFT code, 127 runs (161 atoms): 147 to 1,047 s each on 16 vCPUs (AMD EPYC, Intel Xeon).", "HSE06 single point in our DFT code, 4 runs (161 atoms): 501 to 868 s each on 16 vCPUs (AMD EPYC, Intel Xeon)."]}